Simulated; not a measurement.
{"formula": "V2O5", "space_group": "Pbam", "property": "lattice thermal conductivity", "of": {"temperature_K": 300}, "method": {"name": "harmonic phonons by finite displacements in r²SCAN", "program": "Our DFT code for the forces and phonopy 4.13 for the interpolation, with our own scripts for the force constants and sums", "known_error": "In our tests of r²SCAN, 11 of 136 crystals with a measured structure had an imaginary mode, and in 7 crystals whose lowest mode was at 20i to 73i cm⁻¹, VASP's lay within 9 cm⁻¹ of it."}, "notes": ["Wavevectors q are in the reciprocal axes of the conventional cell.", "The remaining notes are on the crystal's structure and ground state.", "The gap in r²SCAN is typically 20 to 30% too narrow, by our tests."], "caution": "Some of these results are doubtful; see the notes after them.", "values": {"conductivity_W_per_m_K": null}, "structure": {"cell": {"a": 4.875, "b": 12.166, "c": 3.222}, "sites": [["V", "4g", 0.1268, 0.1363, 0], ["O", "2a", 0, 0, 0], ["O", "4g", -0.1519, 0.2079, 0], ["O", "4h", 0.2152, 0.6283, 0.5]], "relaxed_in": "r²SCAN", "starting_structure": "a calculated one from the Materials Project"}, "ground_state": {"method": "r²SCAN", "program": "our DFT code", "energy_above_hull_meV_per_atom": 62, "magnetic_order": "none"}, "notes_on_the_results": {"notes": ["No conductivity was calculated, since the Boltzmann equation needs every phonon to be real.", "There are imaginary modes at 3 of the 10 wavevectors that were calculated. The lowest calculated mode is 105i cm⁻¹ at q = (0, 0, 1/2). It has 54% of its kinetic energy on V and 46% on O. O moves furthest. So the crystal would distort at 0 K, unless zero-point motion prevents it. Heat can make such a structure stable, which harmonic phonons can't show.", "The remaining notes are on the crystal's structure and ground state.", "The crystal's relaxation moved far from the starting structure.", "The crystal lies 62 meV per atom above another structure of this formula, one from our own calculations in space group P4/n.", "Another structure of this formula, a measured one (COD 2020756) in space group Pmmn, lies 50 meV per atom below the crystal."]}, "run_times": {"this_property": ["Our DFT code, r²SCAN single point (14 atoms, 128 k-points): 14 s on 4 vCPUs (AMD EPYC).", "Our DFT code, r²SCAN single point, 87 runs: from 5 s (14 atoms, 128 k-points) to 39 s (56 atoms, 32 k-points) on 16 vCPUs (AMD EPYC), summing to 30 min.", "Our DFT code, r²SCAN DFPT permittivity and Born charges with their ground state (14 atoms, 84 k-points, further k-points of its own for the field's response): 18 s on 16 vCPUs (AMD EPYC).", "phonopy, phonon spectrum and thermal properties from given force constants (14 atoms): 3 s on 4 vCPUs (AMD EPYC).", "phonopy, phonon density of states from given force constants (14 atoms): 3 s on 4 vCPUs (AMD EPYC).", "Together these used 8.0 vCPU-hours."]}}